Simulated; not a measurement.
{"formula": "GeSiO4", "space_group": "P3_121", "property": "point defect", "of": {"defect": "O vacancy", "site": ["O", "6c", 0.1063, 0.7015, 0.2791]}, "method": {"name": "HSE06 supercell at one k-point, with the atoms held where r²SCAN left them after a search in PBEsol, and corrected for its size", "program": "VASP 6.6.1, with our DFT code for the band gap and the permittivities, and pydefect 0.10.1 for the correction", "known_error": "Seven anion vacancies' levels were 0.5 eV from measured ones on average."}, "notes": ["Charges from +2 to 0 were calculated, in a supercell of 72 atoms whose images lie 9.9 Å apart. There, at one mean-value k-point, away from Γ, VASP relaxed nine defect structures with PBEsol, and then, with r²SCAN, the best at each charge that the defect held. A relaxation stops, often at its first step in the second functional, once it is predicted to gain under 4 meV more in the first or 8 meV in the second, and that gain is counted. One that runs out of steps may have up to 50 meV left. The size correction (after Kumagai and Oba) uses a static permittivity of 5.1 to 5.3 by axis. Of two sites it is on the one that is lowest at a charge of +2, by 0.03 eV in PBEsol. Its other charges were started only there, and on another site its levels may differ.", "Only the nearest neighbours are listed, so longer bonds may be left out.", "The remaining notes are on the crystal's structure and ground state.", "The gap in r²SCAN is typically 20 to 30% too narrow, by our tests."], "caution": "Some of these results are doubtful; see the notes after them.", "structure": {"cell": {"a": 4.95, "c": 11.063}, "sites": [["Ge", "3a", 0.4577, 0, "1/3"], ["Si", "3b", 0.4588, 0, "5/6"], ["O", "6c", 0.1063, 0.7015, 0.2791], ["O", "6c", 0.1254, 0.7195, 0.7867]], "relaxed_in": "r²SCAN", "starting_structure": "an ordered model of a disordered alloy, made by putting other elements into a structure from the Materials Project or the Crystallography Open Database and relaxing it with the learned potential PET-OMat"}, "values": {"host_band_gap_eV": 6.5, "stable_charges": [2, 0], "further_charges_may_be_stable": true, "transition_levels": [{"charges": "+2/0", "above_valence_band_eV": 2.56, "below_conduction_band_eV": 3.95}]}, "ground_state": {"method": "r²SCAN", "program": "our DFT code", "energy_above_hull_meV_per_atom": 41, "magnetic_order": "none"}, "notes_on_the_results": {"notes": ["VASP then ran HSE06 on three of the defect's structures and on the perfect cell, with the atoms held. Those are the states that were stable in r²SCAN or might become so, and the hybrid hasn't tested any other charge. The valence-band top is the perfect cell's highest level, moved by r²SCAN's step from its k-point to the true top, and the gap of 6.5 eV is HSE06's by our DFT code.", "As the Fermi level rises through the gap, the defect's charge goes from +2 to 0. (+2/0) lies 2.56 eV above the valence-band top and 3.95 eV below the conduction-band bottom. It takes more than one electron at once (negative U), and there the charge +1 lies 0.17 eV higher. No negative state was found to be stable in the gap.", "Counting from the valence-band top, the study from r²SCAN's energies, in the same gap, has (+2/0) at 2.52 eV.", "At a charge of +2, one Si atom nearby moves 1.4 Å away from the site, and then has 4 O at 1.60 to 1.81 Å. At a charge of 0, its nearest Si (at first 1.62 Å away) moves about 0.25 Å inwards, and its nearest Ge (at first 1.73 Å away) moves about 0.3 Å inwards.", "No run was made at a negative charge, since the search stops where PBEsol shows no level of the defect's own for more electrons, so such a state isn't ruled out.", "HSE06 often makes so wide a gap too narrow, by a few tenths of an eV or, in the widest, by over 2 eV, so levels may lie further from one edge or both than is given, and one just inside the true gap may be missed."]}, "run_times": {"this_property": ["Our DFT code, r²SCAN single point (18 atoms, 50 k-points): 7 s on 4 vCPUs (AMD EPYC).", "Our DFT code, HSE06 single point with band energies (18 atoms, 36 k-points, bands at 1 k-point): 31 s on 16 vCPUs (AMD EPYC).", "Our DFT code, r²SCAN single point with band energies (18 atoms, 108 k-points, bands at 4 k-points): 14 s on 4 vCPUs (AMD EPYC).", "Our DFT code, r²SCAN DFPT Γ-point phonons, permittivity and Born charges with their ground state (18 atoms, 50 k-points, 50-point k-mesh for the density and further k-points of its own for the field's response): 34 s on 16 vCPUs (AMD EPYC).", "pydefect, finite-size charge corrections, 9 runs: 2 s each on 4 vCPUs, summing to 18 s.", "Its runs, timed or not, include those on the perfect crystal, and the semilocal search for the defect's structures."]}}